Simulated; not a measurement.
{"formula": "BaAl2Si2", "space_group": "Pnma", "property": "relaxed structure and formation energy", "method": {"name": "r²SCAN", "program": "dft", "known_error": "On alloys and other crystals with few anions or none in our tests, it missed measured formation enthalpies by 0.05 eV per atom and volumes by 1.5% on average."}, "notes": ["A learned potential took the relaxation's first steps, and DFT finished it. No distortion of lower symmetry was looked for, except any that an order of spins or orbitals brings, so the crystal may be unstable against one.", "The hull is built from a list of measured and predicted phases of these elements, in the same method. Most of those were relaxed by a learned potential and then loosely by DFT, which in a few left the potential's cell as it was.", "The states at the Fermi level are averaged over about 0.1 eV.", "A label such as Al1 counts that element's sites, in the structure's order.", "The formation energy is relative to bcc Ba, fcc Al and diamond Si."], "values": {"formation_energy_eV_per_atom": -0.369, "energy_above_hull_meV_per_atom": 0, "cohesive_energy_eV_per_atom": 4.08, "band_gap_eV": 0.0, "states_at_fermi_level_per_eV_per_atom": 0.07, "unenhanced_sommerfeld_coefficient_mJ_per_K2_per_mol_of_atoms": 0.17, "density_g_per_cm3": 3.51, "volume_Å3_per_atom": 23.43, "magnetic_order": "none", "dimensions_of_bonding": 3, "is_polar": false, "nearest_neighbours_Å": {"Al–Si": 2.51, "Ba–Si": 3.27}, "neighbours": {"Ba": "7 Si at 3.27 to 3.62 Å and 9 Al at 3.38 to 3.84 Å [2 more Si at 4.26 to 4.29 Å]", "Al1": "4 Si (2 at 2.51, 1 at 2.55 and 1 at 2.57 Å), 2 Al at 3.43 Å and 5 Ba (2 at 3.67, 2 at 3.77 and 1 at 3.82 Å)", "Al2": "4 Si (1 at 2.54, 2 at 2.55 and 1 at 2.57 Å), 2 Al at 3.12 Å and 4 Ba (1 at 3.38, 2 at 3.57 and 1 at 3.84 Å)", "Si1": "4 Al (2 at 2.51 and 2 at 2.57 Å) and 3 Ba (1 at 3.27 and 2 at 3.33 Å)", "Si2": "4 Al (1 at 2.54 and 3 at 2.55 Å) and 4 Ba (2 at 3.51 and 2 at 3.62 Å) [1 more Ba at 4.29 Å]"}, "shortest_distances_of_other_pairs_Å": {"Si–Si": 3.75}, "lowest_mixture_of_other_formulas": [{"formula": "BaAlSi", "space_group": "P-6m2", "share_of_atoms": 0.6, "formation_energy_eV_per_atom": -0.469, "structure_is_from": "the Materials Project"}, {"formula": "Al", "share_of_atoms": 0.2}, {"formula": "Si", "share_of_atoms": 0.2}], "energy_above_that_mixture_meV_per_atom": -88}, "measured": ["Measured at 298 K: a = 10.070 Å, b = 4.234 Å and c = 10.866 Å (Condron et al., Inorganic Chemistry, 2007; COD 4308097). The relaxed volume is 1.2% larger. In the measured cell, the relaxed fractional coordinates put every atom within 0.03 Å of its measured place.", "Measured: volume 23.16 Å³/atom (298 K, diffraction).", "Measured: volume 23.17 Å³/atom (90 K, diffraction)."], "structure": {"cell": {"a": 10.155, "b": 4.235, "c": 10.898}, "sites": [["Ba", "4c", 0.2477, 0.25, 0.1751], ["Al", "4c", 0.0408, 0.25, 0.8824], ["Al", "4c", 0.1005, 0.25, 0.4528], ["Si", "4c", 0.3539, 0.25, 0.4589], ["Si", "4c", 0.477, 0.25, 0.844]], "relaxed_in": "r²SCAN", "before_relaxation": {"source": "a measured one from the Crystallography Open Database", "space_group": "Pnma", "cell": {"a": 10.07, "b": 4.234, "c": 10.866}, "sites": [["Ba", "4c", 0.2478, 0.25, 0.1742], ["Al", "4c", 0.0417, 0.25, 0.8807], ["Al", "4c", 0.1017, 0.25, 0.4522], ["Si", "4c", 0.3546, 0.25, 0.4589], ["Si", "4c", 0.4764, 0.25, 0.8441]]}}, "notes_on_the_results": {"notes": ["Another structure of this formula, one from the Materials Project in space group I4/mmm, lies 12 meV per atom above the crystal.", "The relaxed crystal is itself among the listed phases, one from the Materials Project, and the Materials Project or the COD lists a sample in its space group.", "No moments survive from a start with parallel spins.", "It has no gap, as the valence and conduction bands overlap, by at least 0.22 eV."]}, "run_times": {"relaxation_and_ground_state": ["r²SCAN single point, 2 runs (20 atoms): 17 s (84 k-points, light settings) and 42 s (24 k-points, spin-polarised) on 4 vCPUs (Intel Xeon).", "r²SCAN single point, 2 runs (20 atoms): 17 s (216 k-points) and 20 s (84 k-points, spin-polarised, light settings) on 16 vCPUs.", "r²SCAN relaxation (20 atoms, 84 k-points, 5 steps): 39 s on 16 vCPUs (AMD EPYC).", "r²SCAN single point with band energies, 2 runs (20 atoms, 96 k-points): 5 s (bands at 12 k-points) and 33 s (bands at 116 k-points) on 16 vCPUs.", "Together these used 34 vCPU-minutes."]}}